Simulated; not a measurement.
{"formula": "Sr2Sb", "space_group": "I4/mmm", "property": "Mössbauer parameters", "of": {"nucleus": "121Sb"}, "method": {"name": "r²SCAN+rVV10", "program": "dft", "known_error": "In our tests its isomer shifts missed 16 measured ones by 0.5 mm/s on average, and its quadrupole couplings missed 83 measured ones of various elements, three of them Sb's, by 10% in the median."}, "notes": ["The parameters are for atoms at rest. Velocities are for the γ ray of 37.13 keV. The coupling is eQVzz, for the ground level's tabulated quadrupole moment Q of −543 mb (Stone, IAEA, INDC(NDS)-0833, 2021).", "The isomer shift is against InSb, from the density at the nucleus by a straight line that is fitted to the measured shifts of 16 sites. In our tests that line put InSb itself at +0.47 mm/s, and not at zero. How well it ranks similar crystals hasn't been tested.", "Spin–orbit coupling is left out, which can move the gradients at and beside Sb. In our tests it moved some heavy elements' by next to nothing, and Bi's in Bi₂Se₃ by over half."], "values": {"sites": {"Sb": {"isomer_shift_mm_per_s": 1.48, "quadrupole_coupling_mm_per_s": 1.52, "Vzz_1e21_V_per_m2": -3.47, "asymmetry": 0, "Vzz_axis": "along c (towards a neighbouring Sr)"}}}, "structure": {"cell": {"a": 5.008, "c": 17.744}, "sites": [["Sr", "4c", 0, 0.5, 0], ["Sr", "4e", 0, 0, 0.1779], ["Sb", "4e", 0, 0, 0.3652]], "relaxed_in": "r²SCAN+rVV10", "starting_structure": "a calculated one from the Materials Project"}, "ground_state": {"method": "r²SCAN+rVV10", "program": "dft", "energy_above_hull_meV_per_atom": 30, "magnetic_order": "none"}, "notes_on_the_results": {"notes": ["By Löwdin's projections, Sb's valence shell holds 1.47 s and 4.02 p electrons, of which the p orbital along the axis of Vzz holds 1.35 electrons, and the two across it 1.34 each on average. These counts move charge from anions to cations, so they compare only between sites with like neighbours, and to about 0.03 electron. In our tests an imbalance of under 0.2 electron followed the gradient poorly. In a few test crystals an s electron was worth about −19 mm/s of shift, and a p electron +1."]}, "run_times": {"this_property": ["r²SCAN+rVV10 single point with electric field gradients, 2 runs (6 atoms): 9 s (972 k-points) and 10 s (1,728 k-points) on 16 vCPUs (AMD EPYC).", "r²SCAN+rVV10 single point (6 atoms, 392 k-points): 25 s on 4 vCPUs (AMD EPYC).", "Together these used 6.7 vCPU-minutes."]}}